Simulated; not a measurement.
{"formula": "Hg0.933Ge0.067Te", "space_group": "F-43m", "property": "random alloy", "of": {"alloy": "Hg1-xGexTe", "x": 0.067}, "method": {"name": "r²SCAN+rVV10 on a special quasirandom cell of 60 atoms, at 0 K and without the entropy of mixing; the gap is HSE06's without spin–orbit coupling, from that cell's highest filled level to its lowest empty one", "program": "The DFT code, and icet 4.0 for the arrangement", "known_error": "In our tests on 27 semiconductors to which it gave under 1 eV, HSE06 missed the measured gap by 0.2 eV on average."}, "notes": ["The gap is that of one small arrangement, whose outermost levels may lie on a few atoms, so it can differ in a larger cell.", "In our tests two codes' mixing energies differed by up to 1.3 meV per atom, which here would be 0.04 eV in the interaction parameter.", "Neither end member was found to have moments, and the cell was calculated without spin.", "Spin–orbit coupling is left out, which may narrow the gap.", "The cell holds only 2 Ge atoms, so it is a rough stand-in for a random alloy.", "The distances are means over each shared site's 4 nearest atoms."], "structure": {"cell": {"a": 6.511}, "sites": [[{"Hg": 0.933, "Ge": 0.067}, "4a", 0, 0, 0], ["Te", "4c", 0.25, 0.25, 0.25]], "relaxed_in": "r²SCAN+rVV10", "starting_structure": "one between the relaxed HgTe and GeTe, both begun in the structure of HgTe, which is a measured one from the Crystallography Open Database"}, "values": {"band_gap_eV": 0.31, "mixing_energy_meV_per_atom": 2.7, "interaction_parameter_eV_per_shared_site": 0.087, "formation_energy_eV_per_atom": -0.126, "density_g_per_cm3": 7.7, "volume_Å3_per_atom": 34.48, "volume_above_vegards_law_percent": -1.1, "mean_nearest_neighbour_distances_Å": {"Hg–Te": 2.83, "Ge–Te": 2.85}}, "ground_state": {"method": "r²SCAN+rVV10", "program": "dft", "energy_above_hull_meV_per_atom": 29}, "notes_on_the_results": {"notes": ["Among measured and predicted phases the hull is of HgTe (F-43m) and GeTe (R-3m), and lies 26 meV per atom below the end members in this structure, from which the mixing energy is taken.", "The structure is the supercell's average, in HgTe's symmetry, and the atoms lie up to 0.77 Å from its sites. A learned potential took the relaxation's first steps, and DFT finished it.", "The formation energy is relative to solid Hg, diamond Ge and trigonal Te."]}, "run_times": {"this_property": ["r²SCAN+rVV10 single point, 4 runs (2 atoms): from 4 s to 6 s (both of those: 9×9×9 k-mesh, spin-polarised, light settings) on 4 vCPUs (AMD EPYC), summing to 21 s.", "r²SCAN+rVV10 relaxation, 2 runs (2 atoms): 9 s (11×11×11 k-mesh, 5 steps) and 10 s (15×15×15 k-mesh, 2 steps) on 4 vCPUs (AMD EPYC).", "r²SCAN+rVV10 single point with band energies, 3 runs (2 atoms, 9×9×9 k-mesh): from 4 s (bands at 2 k-points) to 10 s (bands at 332 k-points) on 4 vCPUs (AMD EPYC), summing to 20 s.", "r²SCAN+rVV10 single point with density of states (2 atoms, 2,000 k-points): 6 s on 4 vCPUs (AMD EPYC).", "r²SCAN+rVV10+SOC single point with density of states (2 atoms, 2,000 k-points): 9 s on 16 vCPUs (AMD EPYC).", "r²SCAN+rVV10+SOC single point with band energies (2 atoms, 2,000 k-points, bands at 8 k-points): 12 s on 4 vCPUs (AMD EPYC).", "The learned potential PET-MAD, first guess at the structure, which DFT may not use (2 atoms): 11 s on 4 vCPUs (AMD EPYC).", "r²SCAN+rVV10 single point, 4 runs (2 atoms): from 4 s (6×6×6 k-mesh, light settings) to 9 s (5×5×5 k-mesh, spin-polarised) on 4 vCPUs (Intel Xeon), summing to 28 s.", "r²SCAN+rVV10 single point (60 atoms, 60 k-points): 2.3 min on 16 vCPUs (AMD EPYC).", "r²SCAN+rVV10 relaxation, 6 runs (2 atoms): from 6 s (8×8×8 k-mesh, 2 steps) to 13 s (14×14×14 k-mesh, 4 steps) on 4 vCPUs (Intel Xeon), summing to 58 s.", "r²SCAN+rVV10 relaxation (60 atoms, 3×3×3 k-mesh, 9 steps): 5.2 min on 16 vCPUs (AMD EPYC).", "r²SCAN+rVV10 single point with band energies, 4 runs (2 atoms, 9×9×9 k-mesh): from 8 s (bands at 332 k-points) to 10 s (bands at 108 k-points) on 4 vCPUs (Intel Xeon), summing to 35 s.", "r²SCAN+rVV10 single point with band energies, 4 runs (60 atoms, 18 k-points): from 4.3 min to 10 min (both of those: bands at 30 k-points) on 16 vCPUs, summing to 26 min.", "The learned potential PET-MAD, relaxations of the shaken end members, with the choice of their supercell, 2 runs: 2.9 min (70 atoms) and 4.0 min (60 atoms) on 4 vCPUs (AMD EPYC).", "HSE06 single point with band energies, 2 runs (2 atoms, 6×6×6 k-mesh, bands at 3 k-points): 9 to 10 s each on 16 vCPUs.", "HSE06 single point with band energies (60 atoms, 4 k-points, bands at 3 k-points): 3.9 min on 32 vCPUs (AMD EPYC).", "icet and the learned potential PET-MAD, search for a special quasirandom structure, and its relaxation to start DFT from (60 atoms): 39 s on 4 vCPUs (Intel Xeon).", "r²SCAN+rVV10 relaxation, unconverged (60 atoms, 3×3×3 k-mesh, 6 steps): 3.5 min on 16 vCPUs (AMD EPYC).", "Together these used 13 vCPU-hours.", "Of these, the runs added for a random alloy's supercell (methods run: r²SCAN+rVV10, a learned potential, HSE06) used 13 vCPU-hours.", "A calculation may also rest on runs that weren't added for it.", "Its runs, timed or not, include those on its pure end members."]}}